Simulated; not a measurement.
{"formula": "GeRuSe", "space_group": "Pmn2_1", "property": "second-order optical susceptibility", "method": {"name": "r²SCAN perturbation theory to third order, for the electrons at low frequency with the ions held", "program": "The DFT code, with our own scripts for the figures over directions", "known_error": "In our tests on CdTe, ZnGeP₂, GaAs and ZnO, whose gaps in r²SCAN are under 1.5 eV, the largest entries were 1.2, 1.2, 1.35 and 3.2 times those measured with infrared light (ZnO's by Zu et al., arXiv:2304.14532), and a smaller entry was far rougher."}, "notes": ["The response has local fields but no excitons, and keeps r²SCAN's own gap, which is about 0.8 eV on its k-mesh, though a mesh can miss the band edges.", "d is half of χ⁽²⁾, in Voigt's notation with x, y and z along a, b and c. Symmetry, and Kleinman's at low frequency, gives the entries that aren't listed, and all change sign in the inverted crystal.", "A powder's d is Kurtz and Perry's root mean square over orientations, which ignores phase matching. The largest d is a size, without its sign."], "structure": {"cell": {"a": 3.025, "b": 5.504, "c": 6.245}, "sites": [["Ge", "2a", 0, 0.0681, 0], ["Ru", "2a", 0, 0.2595, 0.348], ["Se", "2a", 0, 0.4218, 0.728]], "relaxed_in": "r²SCAN", "starting_structure": "a calculated one from the Alexandria database"}, "values": {"powder_d_pm_per_V": 170, "largest_d_with_pump_and_harmonic_polarised_alike_pm_per_V": 356, "light_polarised_for_that_d": "along c", "d_pm_per_V": {"d33": -356, "d31": -83.9, "d32": 14.6}, "refractive_indices_for_light_polarised": {"along a": 4.058, "along b": 4.408, "along c": 4.694}, "miller_ratio_pm_per_V": 0.028}, "ground_state": {"method": "r²SCAN", "program": "dft", "energy_above_hull_meV_per_atom": 34, "magnetic_order": "none"}, "notes_on_the_results": {"notes": ["Miller's ratio is the powder's d over the cube of the mean linear susceptibility. The run bounds its own numerical error at 0.75 pm/V in an entry of d.", "The remaining notes are on the crystal's structure and ground state.", "At its size, the gap in r²SCAN is typically 20 to 40% too narrow, by our tests, and can be under half the real one."]}, "run_times": {"this_property": ["r²SCAN DFPT Raman tensors and χ⁽²⁾ with their ground state (6 atoms, 128 k-points, 840-point k-mesh for the density and further k-points of its own for the field's response): 2.9 min on 16 vCPUs (AMD EPYC)."]}}